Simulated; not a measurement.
{"formula": "K9Y3Si12O32F2", "space_group": "P-1", "property": "elastic stiffness", "method": {"name": "r²SCAN, from the stresses under strains of about 1% with the atoms relaxed, at 0 K", "program": "dft", "known_error": "In our tests of r²SCAN on semiconductors and insulators without moments, the bulk modulus was typically 6% from the measured one (167 crystals), and the shear modulus 4%, mostly too high (57)."}, "notes": ["The constants are the independent ones, in Voigt's notation, with x along a and y in the plane of a and b.", "The first three moduli are a polycrystal's, as Hill's means of Reuss's and Voigt's bounds, and they give the sound speeds and the Debye temperature. The hydrostatic bulk modulus is a single crystal's, in the limit of zero pressure. The minimum conductivity is Cahill's estimate of what vibrations alone would carry in the same solid fully disordered, at high temperature, and isn't the crystal's.", "An elastically stable crystal can still have unstable vibrations.", "The remaining notes are on the crystal's structure and ground state.", "The gap in r²SCAN is typically 20 to 30% too narrow, by our tests."], "values": {"bulk_modulus_GPa": 59.0, "shear_modulus_GPa": 34.2, "young_modulus_GPa": 86.0, "poisson_ratio": 0.26, "elastically_stable": true, "elastic_constants_GPa": {"C11": 112, "C12": 29.1, "C13": 32.7, "C22": 108, "C23": 42.8, "C33": 111, "C44": 43.5, "C55": 25.1, "C66": 33.5, "C14": 3.7, "C15": -0.3, "C16": 1.8, "C24": 12.3, "C25": 1.2, "C26": -6.6, "C34": 10.0, "C35": -7.6, "C36": 2.1, "C45": 1.6, "C46": -2.7, "C56": 1.8}, "density_g_per_cm3": 2.86, "hydrostatic_bulk_modulus_GPa": 58.0, "bulk_modulus_bounds_GPa": [58.0, 60.0], "shear_modulus_bounds_GPa": [32.9, 35.5], "universal_anisotropy_index": 0.42, "bulk_over_shear_modulus": 1.72, "young_moduli_along_x_y_z_GPa": [98.9, 85.4, 85.5], "linear_compressibilities_along_x_y_z_per_TPa": [5.94, 5.87, 5.43], "longitudinal_sound_speed_km_per_s": 6.05, "transverse_sound_speed_km_per_s": 3.46, "mean_sound_speed_km_per_s": 3.84, "debye_temperature_K": 463, "minimum_lattice_thermal_conductivity_W_per_m_K": 1.2}, "structure": {"cell": {"a": 6.841, "b": 11.37, "c": 11.392, "alpha": 87.68, "beta": 89.88, "gamma": 80.53}, "sites": [["K", "1a", 0, 0, 0], ["K", "2i", 0.2283, 0.3866, 0.9819], ["K", "2i", 0.3275, 0.1956, 0.2232], ["K", "2i", 0.3368, 0.1541, 0.7861], ["K", "2i", 0.4802, 0.6699, 0.4879], ["Y", "1f", 0.5, 0, 0.5], ["Y", "2i", 0.0123, 0.5118, 0.6623], ["Si", "2i", 0.0574, 0.2322, 0.5107], ["Si", "2i", 0.1555, 0.9099, 0.3027], ["Si", "2i", 0.164, 0.8639, 0.6902], ["Si", "2i", 0.1894, 0.6952, 0.1614], ["Si", "2i", 0.2153, 0.665, 0.8807], ["Si", "2i", 0.4848, 0.4864, 0.2594], ["O", "2i", 0.0009, 0.6491, 0.2166], ["O", "2i", 0.0078, 0.7923, 0.6259], ["O", "2i", 0.0323, 0.3757, 0.5152], ["O", "2i", 0.0402, 0.6026, 0.8359], ["O", "2i", 0.0457, 0.9945, 0.7273], ["O", "2i", 0.1124, 0.8146, 0.4055], ["O", "2i", 0.192, 0.8372, 0.1805], ["O", "2i", 0.2012, 0.6807, 0.0208], ["O", "2i", 0.2215, 0.7965, 0.8187], ["O", "2i", 0.2734, 0.162, 0.5415], ["O", "2i", 0.31, 0.4253, 0.3144], ["O", "2i", 0.336, 0.5121, 0.6513], ["O", "2i", 0.3418, 0.9692, 0.3328], ["O", "2i", 0.3565, 0.8743, 0.6165], ["O", "2i", 0.4027, 0.6269, 0.2156], ["O", "2i", 0.4347, 0.5829, 0.8617], ["F", "2i", 0.2465, 0.1597, 0.0047]], "relaxed_in": "r²SCAN", "starting_structure": "a measured one from the Crystallography Open Database"}, "ground_state": {"method": "r²SCAN", "program": "dft", "energy_above_hull_meV_per_atom": 0, "magnetic_order": "none"}, "run_times": {"this_property": ["r²SCAN relaxation in a fixed cell for the elastic constants, 11 runs (58 atoms, 24 k-points): from 32 s to 1.8 min (both of those: 6 steps) on 16 vCPUs, summing to 9.8 min.", "r²SCAN relaxation in a fixed cell for the elastic constants, 2 runs (58 atoms, 24 k-points): 5 s (3 steps) and 6 s (6 steps) on one H100 GPU.", "Together these used 2.6 vCPU-hours and 11 s of an H100."]}}